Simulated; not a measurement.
{"formula": "Li2Pt3B", "space_group": "P4_332", "property": "sound speeds, the Debye temperature, and rough estimates of the thermal conductivity", "method": {"name": "Christoffel's equation for sound, starting from the crystal as relaxed in optB86b-vdW", "program": "VASP 6.6.1", "in_general": "The elastic constants, from strained cells in the ground state's own method, give the speeds and the Debye temperature. Cahill's model gives the conductivity of a glass, and Slack's formula a rough one for the crystal, with no scattering calculated and the anharmonicity guessed from Poisson's ratio. In our test on 51 measured crystals, with r²SCAN's elastic constants, Slack's was typically off by a factor of 2.6, either way. The ground state's own program gives the stresses. Our own scripts fit the elastic constants to them, and apply the published formulas."}, "values": {"longitudinal_sound_speed_of_a_polycrystal_in_km/s": null, "shear_sound_speed_of_a_polycrystal_in_km/s": null, "Debye_mean_of_the_sound_speeds_in_km/s": null, "highest_sound_speed_in_any_direction_in_km/s": null, "lowest_sound_speed_in_any_direction_in_km/s": null, "acoustic_impedance_of_a_polycrystal_in_MRayl": null, "Debye_temperature_from_the_elastic_constants_in_K": null, "least_lattice_thermal_conductivity_at_300_K_by_Cahill's_model_in_W/(m_K)": null, "lattice_thermal_conductivity_at_300_K_by_Slack's_formula_in_W/(m_K)": null}, "structure": {"cell": {"a": 6.803}, "sites": [["Li", "8c", 0.4465, 0.4465, 0.4465], ["Pt", "12d", 0.125, 0.689, 0.561], ["B", "4a", 0.125, 0.125, 0.125]], "relaxed_in": "optB86b-vdW", "starting_structure": "a measured one from the Crystallography Open Database"}, "notes_on_the_results": {"notes": ["Sound, from the elastic constants by VASP's optB86b-vdW: not settled. Two cells with opposite strains lie on average 6.53 meV per atom lower than they would if their stress were linear in the strain, so the stresses give no reliable elastic constants. That happens where a strain of that size tips the atoms towards another arrangement."]}, "run_times": {"this_calculation": ["The learned potential PET-OMat, finite-difference Hessian to precondition DFT's relaxation, 3 runs (24 atoms): 10 to 11 s each on 4 vCPUs, summing to 31 s.", "VASP, optB86b-vdW relaxation in a fixed cell for the elastic constants, 3 runs (24 atoms, 9×9×9 k-mesh): from 3.5 min (2 steps) to 90 min (12 steps) on 32 vCPUs, summing to 2.4 h.", "VASP, optB86b-vdW single point for the elastic constants (24 atoms, 9×9×9 k-mesh): 3.2 min on 32 vCPUs (AMD EPYC).", "Together these used 78 vCPU-hours."]}}